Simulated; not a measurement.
{"formula": "MnRu2As", "space_group": "Fm-3m", "property": "magnetic moments under pressure", "method": {"name": "r²SCAN, from cells of slightly less and more volume with the shape and atoms relaxed, at 0 K", "program": "dft", "known_error": "In our tests of r²SCAN on three strongly magnetic metals, the net moment's fall with pressure was within 12% of the measured one in two of them, but three times too small in YFe₂, and in 29 crystals whose d ln m/d ln V was 1 or more, another meta-GGA found no magnetic order in half, and typically differed by a factor of two in the rest."}, "notes": ["The remaining notes are on the crystal's structure and ground state.", "r²SCAN can give a metal moments that are too large, or that the real one lacks, and can choose the wrong order."], "caution": "The crystal's structure or ground state is in some doubt; see the notes after the results.", "structure": {"cell": {"a": 6.004}, "sites": [["Mn", "4a", 0, 0, 0], ["Ru", "8c", 0.25, 0.25, 0.25], ["As", "4b", 0.5, 0.5, 0.5]], "relaxed_in": "r²SCAN", "starting_structure": "a calculated one from the Alexandria database"}, "values": {"log_moment_slope_with_log_volume": 0.56, "hydrostatic_bulk_modulus_GPa": 224}, "ground_state": {"method": "r²SCAN", "program": "dft", "energy_above_hull_meV_per_atom": 74, "magnetic_order": "antiferromagnetic", "kind_of_order_is_decided_in_this_method": false}, "notes_on_the_results": {"notes": ["With 2% less and more volume (steps of 0.02 in ln V), and the shape and atoms relaxed, in the same magnetic order, the pressure changes by +4.73 and −4.24 GPa, which is a bulk modulus of 224 GPa.", "The integral of the spin density's size, which is 1.11 μB per atom, changes by −1.12% when squeezed and by +1.14% when stretched, so d ln m/d ln V is 0.56.", "The remaining notes are on the crystal's structure and ground state.", "The magnetic order is undecided, since the lowest states are too close to rank with confidence.", "In its magnetic order, a distortion strains the crystal by up to 0.6% and shifts atoms by up to 0.03 Å, which is averaged out in the structure that is given."]}, "run_times": {"this_property": ["r²SCAN relaxation in a fixed cell, 5 runs (8 atoms, 864 k-points, spin-polarised): from 11 s (2 steps) to 15 s (3 steps) on 16 vCPUs, summing to 64 s."]}}